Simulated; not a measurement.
{"material": "Na(110) on TaC(001) (rock salt structure)", "family": "metal films on conducting carbides and nitrides", "design": {"metal": "Na(110)", "substrate": "TaC(001)"}, "interface": "Na(110) on TaC(001) (rock salt structure)", "metal_structure": "bcc", "model": "A clean film on a clean face, at 0 K. It is strained to a common cell with at least six of its atoms to a layer, and never to a smaller one or a multiple of that, even where the two lattices match, so it usually meets the face at many different sites. The work of adhesion is the work to part them, or twice the metal's surface energy if that is less. The contact angle follows from it by the Young–Dupré equation.", "method": "r²SCAN+rVV10 with PAW at 450 eV, in the DFT code. The learned potential PET-MAD searched for the face's reconstruction and the film's placing, and DFT relaxed the lowest that it found, with the ceramic's lower half held and the film's outer layers rigid. There is no dipole correction. Each material's crystal and surface energy, and an insulator's band edges, were calculated once beforehand, and aren't among this design's timed runs.", "check_against_measurements": {"summary": "The work of adhesion was compared with published wetting, mostly read at second hand (Samsonov 1980, Xiao 1996, Nicholas 1998, Frage 2002, and others). Nearly all is of liquid drops, whose works were divided by 0.78, the median ratio of the liquids' measured tensions to the calculated surface energies. Only six pairs on these crystals were scored, too few for a verdict. Changes between Ag, Cu, Co and Ni on TiN were 0.89 J/m² off, against 1.68 for predicting none. The one change of substrate was 2.7 J/m² off, against a single doubtful angle for Co on ZrN, so the least change is supported only for a change of metal. On TiN and TiC, Ag, Cu, Co and Sn came out 0.5 to 1.2 J/m² too high. Pairs that reacted in the laboratory or were disputed were left out, though some are allowed here, such as Co on TiC. The angle was not scored, and the height is unchecked. Those six are all on the rock salt structure. Two that were found later, Cu on Mo₂C and Ag on Ti₂SnC, were missed by 0.1 and 0.2 J/m². The second was calculated to wet fully, so its value is just twice silver's surface energy. The other structures are unchecked, as are films of Sb, Bi and compounds.", "properties": {"work of adhesion": {"bar": "missed, with an error in a change of 1.30 J/m² where at most 0.45 was allowed, on 4 independent changes where 8 were needed", "least_change_taken_as_resolved": "1.5 J/m²"}}}, "known_limit": "The work to part is the strained film's, while the metal's surface energy is the unstrained one. The contact angle, the cap on the work of adhesion and any interface energy therefore mix the two, and may be biased where the strain changes the film's area by over 5%, as it does in this cell. The size of that bias wasn't calculated.", "caution": "Some of these results are doubtful; see the notes after them.", "work_of_adhesion_J_per_m2": 0.53, "work_to_part_J_per_m2": 0.9, "work_to_part_before_sides_relax_J_per_m2": 1.01, "work_to_part_by_PET_MAD_J_per_m2": 0.69, "given_back_as_sides_relax_J_per_m2": {"film": 0.1, "ceramic": 0.01}, "contact_angle_degrees": 0, "metal_surface_energy_J_per_m2": 0.26, "ceramic_surface_energy_mean_of_both_faces_J_per_m2": 2.14, "first_layer_above_highest_ceramic_atom_angstrom": 2.56, "first_layer_to_nearest_ceramic_atom": {"Na–C": {"least_angstrom": 2.58, "mean_angstrom": 2.61, "film_atoms": 6, "film_atoms_near_the_least": 6, "near_means_within_angstrom": 0.35}, "Na–Ta": {"least_angstrom": 3.28, "mean_angstrom": 3.34, "film_atoms": 6, "film_atoms_near_the_least": 6, "near_means_within_angstrom": 0.35}}, "in_the_top_angstrom_of_a_cell_of_the_bare_face": "1 C and 1 Ta", "area_angstrom2": 79.4, "film_principal_strains": [0.0582, -0.0023], "angle_as_laid_between_film_shortest_in_plane_bond_and_face_shortest_repeat_degrees": 8.1, "k_mesh": [6, 2, 1], "structure_relaxed_by_PET_MAD": {"cell_angstrom": [[3.15, 3.15, 0.0], [-12.599, 12.599, 0.0], [0.0, 0.0, 29.308]], "elements": ["C", "C", "C", "C", "C", "C", "C", "C", "Ta", "Ta", "Ta", "Ta", "Ta", "Ta", "Ta", "Ta", "C", "C", "C", "C", "C", "C", "C", "C", "Ta", "Ta", "Ta", "Ta", "Ta", "Ta", "Ta", "Ta", "C", "C", "C", "C", "C", "C", "C", "C", "Ta", "Ta", "Ta", "Ta", "Ta", "Ta", "Ta", "Ta", "C", "C", "C", "C", "C", "C", "C", "C", "Ta", "Ta", "Ta", "Ta", "Ta", "Ta", "Ta", "Ta", "Na", "Na", "Na", "Na", "Na", "Na", "Na", "Na", "Na", "Na", "Na", "Na", "Na", "Na", "Na", "Na", "Na", "Na", "Na", "Na", "Na", "Na", "Na", "Na"], "positions_angstrom": [[-7.875, 11.023, 5.5], [-7.875, 14.172, 5.5], [-4.726, 7.873, 5.5], [-4.726, 11.023, 5.5], [-1.576, 4.724, 5.5], [-1.576, 7.873, 5.5], [1.574, 1.574, 5.5], [1.574, 4.724, 5.5], [-6.3, 12.598, 5.703], [-9.45, 12.598, 5.703], [-3.15, 9.448, 5.703], [-6.3, 9.448, 5.703], [-0.001, 6.298, 5.703], [-3.15, 6.298, 5.703], [3.149, 3.149, 5.703], [-0.001, 3.149, 5.703], [-9.449, 9.449, 7.799], [-9.449, 12.599, 7.799], [-6.299, 6.299, 7.799], [-6.299, 9.449, 7.799], [-3.15, 3.15, 7.799], [-3.15, 6.299, 7.799], [0.0, 0.0, 7.799], [-0.0, 3.15, 7.799], [-7.874, 11.024, 7.799], [-11.024, 11.024, 7.799], [-4.724, 7.874, 7.799], [-7.874, 7.874, 7.799], [-1.575, 4.724, 7.799], [-4.724, 4.724, 7.799], [1.575, 1.575, 7.799], [-1.575, 1.575, 7.799], [-7.892, 11.006, 10.048], [-11.027, 11.018, 10.038], [-4.73, 7.87, 10.038], [-7.891, 7.855, 10.048], [-1.559, 4.738, 10.06], [-4.716, 4.733, 10.051], [1.584, 1.582, 10.051], [-1.561, 1.589, 10.06], [-9.464, 9.428, 9.983], [-9.453, 12.594, 9.971], [-6.304, 6.295, 9.972], [-6.32, 9.434, 9.984], [-3.134, 3.164, 9.999], [-3.138, 6.306, 9.986], [0.007, 0.011, 9.987], [0.015, 3.165, 9.999], [-6.326, 12.575, 12.364], [-9.453, 12.585, 12.341], [-3.164, 9.445, 12.341], [-6.323, 9.423, 12.365], [0.016, 6.321, 12.369], [-3.148, 6.318, 12.371], [3.167, 3.153, 12.371], [0.021, 3.167, 12.369], [-7.904, 10.994, 12.111], [-7.872, 14.155, 12.094], [-4.74, 7.873, 12.094], [-4.751, 10.991, 12.111], [-1.557, 4.749, 12.133], [-1.575, 7.898, 12.116], [1.6, 1.573, 12.117], [1.601, 4.74, 12.133], [-3.318, 7.057, 14.895], [0.077, 6.644, 14.911], [-7.02, 12.394, 14.895], [-3.351, 11.887, 14.893], [-12.255, 15.826, 14.91], [-8.687, 15.576, 14.894], [-1.854, 9.111, 17.892], [-1.403, 5.368, 17.923], [-5.861, 13.515, 17.955], [-5.35, 9.854, 17.96], [-10.346, 17.463, 17.924], [-9.748, 13.859, 17.888], [-3.399, 7.592, 20.832], [0.276, 7.067, 20.832], [-7.598, 11.792, 20.832], [-3.924, 11.267, 20.832], [-11.798, 15.991, 20.832], [-8.123, 15.466, 20.832], [-1.824, 9.167, 23.808], [-1.299, 5.492, 23.808], [-6.024, 13.366, 23.808], [-5.499, 9.692, 23.808], [-10.223, 17.566, 23.808], [-9.698, 13.891, 23.808]]}, "structure_relaxed_by_DFT": {"cell_angstrom": [[3.15, 3.15, 0.0], [-12.599, 12.599, 0.0], [0.0, 0.0, 29.308]], "elements": ["C", "C", "C", "C", "C", "C", "C", "C", "Ta", "Ta", "Ta", "Ta", "Ta", "Ta", "Ta", "Ta", "C", "C", "C", "C", "C", "C", "C", "C", "Ta", "Ta", "Ta", "Ta", "Ta", "Ta", "Ta", "Ta", "C", "C", "C", "C", "C", "C", "C", "C", "Ta", "Ta", "Ta", "Ta", "Ta", "Ta", "Ta", "Ta", "C", "C", "C", "C", "C", "C", "C", "C", "Ta", "Ta", "Ta", "Ta", "Ta", "Ta", "Ta", "Ta", "Na", "Na", "Na", "Na", "Na", "Na", "Na", "Na", "Na", "Na", "Na", "Na", "Na", "Na", "Na", "Na", "Na", "Na", "Na", "Na", "Na", "Na", "Na", "Na"], "positions_angstrom": [[-7.875, 11.023, 5.5], [-7.875, 14.172, 5.5], [-4.726, 7.873, 5.5], [-4.726, 11.023, 5.5], [-1.576, 4.724, 5.5], [-1.576, 7.873, 5.5], [1.574, 1.574, 5.5], [1.574, 4.724, 5.5], [-6.3, 12.598, 5.703], [-9.45, 12.598, 5.703], [-3.15, 9.448, 5.703], [-6.3, 9.448, 5.703], [-0.001, 6.298, 5.703], [-3.15, 6.298, 5.703], [3.149, 3.149, 5.703], [-0.001, 3.149, 5.703], [-9.449, 9.449, 7.799], [-9.449, 12.599, 7.799], [-6.299, 6.299, 7.799], [-6.299, 9.449, 7.799], [-3.15, 3.15, 7.799], [-3.15, 6.299, 7.799], [0.0, 0.0, 7.799], [0.0, 3.15, 7.799], [-7.874, 11.024, 7.799], [-11.024, 11.024, 7.799], [-4.724, 7.874, 7.799], [-7.874, 7.874, 7.799], [-1.575, 4.724, 7.799], [-4.724, 4.724, 7.799], [1.575, 1.575, 7.799], [-1.575, 1.575, 7.799], [-7.891, 11.007, 10.064], [-11.028, 11.016, 10.053], [-4.73, 7.869, 10.053], [-7.89, 7.855, 10.064], [-1.565, 4.733, 10.072], [-4.719, 4.729, 10.065], [1.581, 1.578, 10.065], [-1.564, 1.584, 10.072], [-9.463, 9.428, 9.944], [-9.453, 12.592, 9.937], [-6.304, 6.294, 9.937], [-6.319, 9.433, 9.944], [-3.137, 3.155, 9.959], [-3.141, 6.301, 9.947], [0.003, 0.006, 9.948], [0.008, 3.161, 9.959], [-6.32, 12.581, 12.311], [-9.451, 12.587, 12.296], [-3.159, 9.445, 12.296], [-6.315, 9.426, 12.311], [0.012, 6.313, 12.3], [-3.15, 6.313, 12.315], [3.165, 3.147, 12.315], [0.016, 3.16, 12.3], [-7.899, 11.003, 12.121], [-7.876, 14.162, 12.105], [-4.734, 7.871, 12.105], [-4.744, 10.997, 12.121], [-1.562, 4.743, 12.143], [-1.575, 7.893, 12.126], [1.595, 1.572, 12.126], [1.595, 4.735, 12.143], [-3.315, 6.851, 14.88], [0.057, 6.522, 14.868], [-6.835, 12.515, 14.873], [-3.23, 12.048, 14.874], [-12.373, 15.801, 14.868], [-8.896, 15.577, 14.881], [-1.91, 9.105, 17.808], [-1.418, 5.372, 17.888], [-5.857, 13.504, 17.937], [-5.364, 9.862, 17.936], [-10.351, 17.454, 17.888], [-9.767, 13.808, 17.804], [-3.396, 7.595, 20.753], [0.278, 7.07, 20.753], [-7.596, 11.794, 20.753], [-3.921, 11.269, 20.753], [-11.795, 15.994, 20.753], [-8.121, 15.469, 20.753], [-1.821, 9.17, 23.729], [-1.296, 5.495, 23.729], [-6.021, 13.369, 23.729], [-5.496, 9.695, 23.729], [-10.22, 17.569, 23.729], [-9.696, 13.894, 23.729]]}, "work_of_adhesion_is_capped": "The calculated work to part is larger than the metal's own work of cohesion, so the work of adhesion is the latter. The work to part is the interface's, and a margin of under about 0.1 J/m² doesn't settle which would break first.", "notes_on_the_results": {"warnings": ["The first layer's atoms have moved sideways against one another by 0.8 Å in rms, so that layer has turned or rearranged under the rest of the film, and the results are for that structure. In PET-MAD this placing takes 0.69 J/m² to part, against a median of 0.69 for all 16."]}, "run_times": ["search of a film's placings with PET-MAD (88 atoms): 39 s on 16 vCPUs (AMD EPYC).", "r²SCAN+rVV10 relaxation of a slab, 5 runs (24 to 88 atoms): 27 to 382 s each on 16 vCPUs (AMD EPYC, Intel Xeon)."]}